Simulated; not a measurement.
{"material": "amorphous P₀.₆Mg₀.₄O₁.₉ on 4H-SiC", "family": "amorphous insulators on GaN and silicon carbide", "design": {"channel": "4H-SiC", "host": "P", "guest": "Mg", "share": 0.4, "nitrogen": 0}, "what": "one periodic stack of amorphous P₀.₆Mg₀.₄O₁.₉ and 4H-SiC(0001), with two interfaces", "formula": "Mg15C120H24O82P22Si120", "method": "Quenched from the melt with the learned potential PET-MAD, and partly relaxed in r²SCAN with the channel's inner planes held. The barriers use this stack's line-up, HSE06 edges for the channel, and dielectric-dependent PBE0 edges for the vibrating glass. The channel is two mirrored halves, whose backs are capped with hydrogen and face each other across a gap.", "check_against_measurements": {"summary": "Barriers for holes were compared with 18 photoemission values from three groups, mostly of simple oxides on GaN. A change of insulator within one group's values was 0.63 eV off, against 1.03 eV for predicting no change, but among the metal oxides alone it was hardly better than predicting no change. Barriers for electrons failed the same check (1.6 eV off, no better than no change), and oxynitrides, the interface's own dipole and the other properties are unchecked.", "properties": {"barrier for holes": {"bar": "missed, with an error in a change of 0.63 eV, where 0.5 was allowed and predicting no change gives 1.03", "least_change_taken_as_resolved": "0.65 eV"}}, "failed": {"barrier for electrons": "an error in a change of 1.63 eV, against a bar of 0.50 and 1.60 for predicting no change"}}, "known_limit": "Against 12 measured cases on GaN and SiC, ten of this method's conduction edges were within about 0.8 eV, as often high as low. MgO's was about 3 eV too low, and that of an oxide of Al and Ti 1.5 eV too high. So a change in the barrier for electrons between insulators was no better than predicting none.", "caveats": ["By our own rule, a cell is partly crystallised if its cations' strongest Bragg peak is over half a perfect crystal's. Glassy ones have 0.15 to 0.4 of it, and some lie between.", "The hybrid's gaps of these glasses can miss those of real films by about 2 eV either way. Silica's is 9.9 eV against a measured 8.9 (Afanas'ev and Stesmans, 2000), and MgO's barriers on GaN are 2.3 eV for holes and 0.1 for electrons, against a measured 1.2 and 2.8 (Supardan and colleagues, 2019)."], "quench_ps": 13.8, "partly_crystallised": false, "strongest_bragg_peak_of_the_cations": 0.219, "barriers_ev": {"electrons": 3.083, "holes": 2.956}, "r2scan_gap_at_one_k_point_ev": 0.077, "largest_force_left_ev_angstrom": 2.96, "structure_from_learned_potential": {"lattice_angstrom": [[9.228, 5.328, 0.0], [-9.228, 5.328, 0.0], [0.0, 0.0, 46.771]], "sites_fractional": [["Si", 0.0037, 0.5068, 0.5845], ["Si", 0.1671, 0.8366, 0.5834], ["Si", 0.0005, 0.0015, 0.5883], ["Si", 0.1653, 0.332, 0.5865], ["Si", 0.331, 0.6722, 0.5852], ["Si", 0.3276, 0.1676, 0.5865], ["Si", 0.5034, 0.5036, 0.585], ["Si", 0.669, 0.8337, 0.5856], ["Si", 0.5023, 0.0138, 0.5867], ["Si", 0.6696, 0.333, 0.5849], ["Si", 0.8296, 0.6692, 0.5853], ["Si", 0.8325, 0.1628, 0.5867], ["C", 0.1677, 0.6701, 0.5703], ["C", 0.3334, 0.003, 0.5721], ["C", 0.1634, 0.1684, 0.5721], ["C", 0.3333, 0.503, 0.574], ["C", 0.5015, 0.8402, 0.5748], ["C", 0.5009, 0.3345, 0.5732], ["C", 0.6659, 0.6682, 0.5707], ["C", 0.8339, 0.998, 0.5725], ["C", 0.6688, 0.1686, 0.5716], ["C", 0.8341, 0.5032, 0.5731], ["C", 0.9986, 0.8338, 0.5728], ["C", 0.0003, 0.3361, 0.5736], ["Si", 0.1669, 0.6671, 0.5309], ["Si", 0.3336, 0.0007, 0.532], ["Si", 0.1655, 0.1667, 0.5323], ["Si", 0.333, 0.5001, 0.5324], ["Si", 0.5006, 0.8353, 0.5327], ["Si", 0.5, 0.3333, 0.5324], ["Si", 0.6669, 0.6672, 0.5313], ["Si", 0.8337, 0.9994, 0.5324], ["Si", 0.6667, 0.1664, 0.5318], ["Si", 0.8333, 0.5006, 0.532], ["Si", 0.9994, 0.8338, 0.5322], ["Si", 0.0, 0.3333, 0.5325], ["C", 0.1667, 0.5, 0.5187], ["C", 0.3333, 0.8333, 0.5187], ["C", 0.1667, 1.0, 0.5187], ["C", 0.3333, 0.3333, 0.5187], ["C", 0.5, 0.6667, 0.5187], ["C", 0.5, 0.1667, 0.5187], ["C", 0.6667, 0.5, 0.5187], ["C", 0.8333, 0.8333, 0.5187], ["C", 0.6667, 1.0, 0.5187], ["C", 0.8333, 0.3333, 0.5187], ["C", 0.0, 0.6667, 0.5187], ["C", 0.0, 0.1667, 0.5187], ["Si", 0.1667, 0.5, 0.4783], ["Si", 0.3333, 0.8333, 0.4783], ["Si", 0.1667, 1.0, 0.4783], ["Si", 0.3333, 0.3333, 0.4783], ["Si", 0.5, 0.6667, 0.4783], ["Si", 0.5, 0.1667, 0.4783], ["Si", 0.6667, 0.5, 0.4783], ["Si", 0.8333, 0.8333, 0.4783], ["Si", 0.6667, 1.0, 0.4783], ["Si", 0.8333, 0.3333, 0.4783], ["Si", 0.0, 0.6667, 0.4783], ["Si", 0.0, 0.1667, 0.4783], ["C", 0.1667, 0.6667, 0.4648], ["C", 0.3333, 0.0, 0.4648], ["C", 0.1667, 0.1667, 0.4648], ["C", 0.3333, 0.5, 0.4648], ["C", 0.5, 0.8333, 0.4648], ["C", 0.5, 0.3333, 0.4648], ["C", 0.6667, 0.6667, 0.4648], ["C", 0.8333, 0.0, 0.4648], ["C", 0.6667, 0.1667, 0.4648], ["C", 0.8333, 0.5, 0.4648], ["C", 0.0, 0.8333, 0.4648], ["C", 0.0, 0.3333, 0.4648], ["Si", 0.1667, 0.6667, 0.4244], ["Si", 0.3333, 0.0, 0.4244], ["Si", 0.1667, 0.1667, 0.4244], ["Si", 0.3333, 0.5, 0.4244], ["Si", 0.5, 0.8333, 0.4244], ["Si", 0.5, 0.3333, 0.4244], ["Si", 0.6667, 0.6667, 0.4244], ["Si", 0.8333, 0.0, 0.4244], ["Si", 0.6667, 0.1667, 0.4244], ["Si", 0.8333, 0.5, 0.4244], ["Si", 0.0, 0.8333, 0.4244], ["Si", 0.0, 0.3333, 0.4244], ["C", 1.0, 0.5, 0.4111], ["C", 0.1667, 0.8333, 0.4111], ["C", 0.0, 0.0, 0.4111], ["C", 0.1667, 0.3333, 0.4111], ["C", 0.3333, 0.6667, 0.4111], ["C", 0.3333, 0.1667, 0.4111], ["C", 0.5, 0.5, 0.4111], ["C", 0.6667, 0.8333, 0.4111], ["C", 0.5, 1.0, 0.4111], ["C", 0.6667, 0.3333, 0.4111], ["C", 0.8333, 0.6667, 0.4111], ["C", 0.8333, 0.1667, 0.4111], ["Si", 1.0, 0.5, 0.3706], ["Si", 0.1667, 0.8333, 0.3706], ["Si", 0.0, 0.0, 0.3706], ["Si", 0.1667, 0.3333, 0.3706], ["Si", 0.3333, 0.6667, 0.3706], ["Si", 0.3333, 0.1667, 0.3706], ["Si", 0.5, 0.5, 0.3706], ["Si", 0.6667, 0.8333, 0.3706], ["Si", 0.5, 1.0, 0.3706], ["Si", 0.6667, 0.3333, 0.3706], ["Si", 0.8333, 0.6667, 0.3706], ["Si", 0.8333, 0.1667, 0.3706], ["C", 0.1667, 0.6667, 0.3571], ["C", 0.3333, 0.0, 0.3571], ["C", 0.1667, 0.1667, 0.3571], ["C", 0.3333, 0.5, 0.3571], ["C", 0.5, 0.8333, 0.3571], ["C", 0.5, 0.3333, 0.3571], ["C", 0.6667, 0.6667, 0.3571], ["C", 0.8333, 0.0, 0.3571], ["C", 0.6667, 0.1667, 0.3571], ["C", 0.8333, 0.5, 0.3571], ["C", 0.0, 0.8333, 0.3571], ["C", 0.0, 0.3333, 0.3571], ["H", 0.1667, 0.6667, 0.3342], ["H", 0.3333, 0.0, 0.3342], ["H", 0.1667, 0.1667, 0.3342], ["H", 0.3333, 0.5, 0.3342], ["H", 0.5, 0.8333, 0.3342], ["H", 0.5, 0.3333, 0.3342], ["H", 0.6667, 0.6667, 0.3342], ["H", 0.8333, 0.0, 0.3342], ["H", 0.6667, 0.1667, 0.3342], ["H", 0.8333, 0.5, 0.3342], ["H", 0.0, 0.8333, 0.3342], ["H", 0.0, 0.3333, 0.3342], ["Si", 0.0019, 0.5037, 0.0001], ["Si", 0.1654, 0.8339, 0.9997], ["Si", 0.9972, 0.0071, 0.0013], ["Si", 0.1666, 0.3383, 0.9982], ["Si", 0.3387, 0.6727, 0.999], ["Si", 0.3355, 0.1676, 0.9971], ["Si", 0.4989, 0.502, 0.9978], ["Si", 0.6662, 0.8367, 0.0022], ["Si", 0.497, 0.0006, 0.9976], ["Si", 0.6694, 0.3391, 0.9981], ["Si", 0.8378, 0.6685, 0.9995], ["Si", 0.8293, 0.1676, 0.0024], ["C", 0.1691, 0.671, 0.0135], ["C", 0.3304, 0.0002, 0.0127], ["C", 0.1677, 0.1705, 0.0119], ["C", 0.3327, 0.501, 0.0129], ["C", 0.5031, 0.8389, 0.0143], ["C", 0.5, 0.3354, 0.0124], ["C", 0.669, 0.6689, 0.0123], ["C", 0.8322, 0.0026, 0.0157], ["C", 0.6644, 0.1697, 0.013], ["C", 0.8344, 0.5038, 0.0139], ["C", 0.9999, 0.8383, 0.0128], ["C", 0.9995, 0.3336, 0.0134], ["Si", 0.1676, 0.6679, 0.0534], ["Si", 0.333, 0.9999, 0.053], ["Si", 0.1677, 0.168, 0.053], ["Si", 0.333, 0.4997, 0.0531], ["Si", 0.5003, 0.8346, 0.0538], ["Si", 0.4998, 0.3334, 0.0527], ["Si", 0.6667, 0.6661, 0.0533], ["Si", 0.8329, 0.0004, 0.055], ["Si", 0.6656, 0.1672, 0.0533], ["Si", 0.833, 0.5005, 0.0536], ["Si", 0.0001, 0.8341, 0.0537], ["Si", 0.0005, 0.3337, 0.0537], ["C", 0.1667, 0.5, 0.0672], ["C", 0.3333, 0.8333, 0.0672], ["C", 0.1667, 1.0, 0.0672], ["C", 0.3333, 0.3333, 0.0672], ["C", 0.5, 0.6667, 0.0672], ["C", 0.5, 0.1667, 0.0672], ["C", 0.6667, 0.5, 0.0672], ["C", 0.8333, 0.8333, 0.0672], ["C", 0.6667, 1.0, 0.0672], ["C", 0.8333, 0.3333, 0.0672], ["C", 0.0, 0.6667, 0.0672], ["C", 0.0, 0.1667, 0.0672], ["Si", 0.1667, 0.5, 0.1077], ["Si", 0.3333, 0.8333, 0.1077], ["Si", 0.1667, 1.0, 0.1077], ["Si", 0.3333, 0.3333, 0.1077], ["Si", 0.5, 0.6667, 0.1077], ["Si", 0.5, 0.1667, 0.1077], ["Si", 0.6667, 0.5, 0.1077], ["Si", 0.8333, 0.8333, 0.1077], ["Si", 0.6667, 1.0, 0.1077], ["Si", 0.8333, 0.3333, 0.1077], ["Si", 0.0, 0.6667, 0.1077], ["Si", 0.0, 0.1667, 0.1077], ["C", 0.1667, 0.6667, 0.1212], ["C", 0.3333, 0.0, 0.1212], ["C", 0.1667, 0.1667, 0.1212], ["C", 0.3333, 0.5, 0.1212], ["C", 0.5, 0.8333, 0.1212], ["C", 0.5, 0.3333, 0.1212], ["C", 0.6667, 0.6667, 0.1212], ["C", 0.8333, 0.0, 0.1212], ["C", 0.6667, 0.1667, 0.1212], ["C", 0.8333, 0.5, 0.1212], ["C", 0.0, 0.8333, 0.1212], ["C", 0.0, 0.3333, 0.1212], ["Si", 0.1667, 0.6667, 0.1615], ["Si", 0.3333, 0.0, 0.1615], ["Si", 0.1667, 0.1667, 0.1615], ["Si", 0.3333, 0.5, 0.1615], ["Si", 0.5, 0.8333, 0.1615], ["Si", 0.5, 0.3333, 0.1615], ["Si", 0.6667, 0.6667, 0.1615], ["Si", 0.8333, 0.0, 0.1615], ["Si", 0.6667, 0.1667, 0.1615], ["Si", 0.8333, 0.5, 0.1615], ["Si", 0.0, 0.8333, 0.1615], ["Si", 0.0, 0.3333, 0.1615], ["C", 1.0, 0.5, 0.1748], ["C", 0.1667, 0.8333, 0.1748], ["C", 0.0, 0.0, 0.1748], ["C", 0.1667, 0.3333, 0.1748], ["C", 0.3333, 0.6667, 0.1748], ["C", 0.3333, 0.1667, 0.1748], ["C", 0.5, 0.5, 0.1748], ["C", 0.6667, 0.8333, 0.1748], ["C", 0.5, 1.0, 0.1748], ["C", 0.6667, 0.3333, 0.1748], ["C", 0.8333, 0.6667, 0.1748], ["C", 0.8333, 0.1667, 0.1748], ["Si", 1.0, 0.5, 0.2153], ["Si", 0.1667, 0.8333, 0.2153], ["Si", 0.0, 0.0, 0.2153], ["Si", 0.1667, 0.3333, 0.2153], ["Si", 0.3333, 0.6667, 0.2153], ["Si", 0.3333, 0.1667, 0.2153], ["Si", 0.5, 0.5, 0.2153], ["Si", 0.6667, 0.8333, 0.2153], ["Si", 0.5, 1.0, 0.2153], ["Si", 0.6667, 0.3333, 0.2153], ["Si", 0.8333, 0.6667, 0.2153], ["Si", 0.8333, 0.1667, 0.2153], ["C", 0.1667, 0.6667, 0.2288], ["C", 0.3333, 0.0, 0.2288], ["C", 0.1667, 0.1667, 0.2288], ["C", 0.3333, 0.5, 0.2288], ["C", 0.5, 0.8333, 0.2288], ["C", 0.5, 0.3333, 0.2288], ["C", 0.6667, 0.6667, 0.2288], ["C", 0.8333, 0.0, 0.2288], ["C", 0.6667, 0.1667, 0.2288], ["C", 0.8333, 0.5, 0.2288], ["C", 0.0, 0.8333, 0.2288], ["C", 0.0, 0.3333, 0.2288], ["H", 0.1667, 0.6667, 0.2517], ["H", 0.3333, 0.0, 0.2517], ["H", 0.1667, 0.1667, 0.2517], ["H", 0.3333, 0.5, 0.2517], ["H", 0.5, 0.8333, 0.2517], ["H", 0.5, 0.3333, 0.2517], ["H", 0.6667, 0.6667, 0.2517], ["H", 0.8333, 0.0, 0.2517], ["H", 0.6667, 0.1667, 0.2517], ["H", 0.8333, 0.5, 0.2517], ["H", 0.0, 0.8333, 0.2517], ["H", 0.0, 0.3333, 0.2517], ["O", 0.1687, 0.8204, 0.6193], ["P", 0.1658, 0.684, 0.6328], ["O", 0.4874, 0.1769, 0.9146], ["O", 0.5467, 0.8227, 0.9142], ["O", 0.5134, 0.259, 0.657], ["O", 0.3504, 0.9287, 0.7882], ["O", 0.9954, 0.8794, 0.9263], ["O", 0.2797, 0.613, 0.7199], ["O", 0.9942, 0.5348, 0.7169], ["O", 0.8133, 0.0032, 0.922], ["O", 0.1222, 0.1604, 0.8268], ["O", 0.0171, 0.5986, 0.8282], ["O", 0.3073, 0.4432, 0.87], ["Mg", 0.5093, 0.339, 0.942], ["O", 0.4531, 0.4296, 0.9103], ["P", 0.7104, 0.5328, 0.7698], ["O", 0.6965, 0.4265, 0.7917], ["O", 0.5065, 0.0558, 0.6218], ["P", 0.4336, 0.2244, 0.6885], ["O", 0.1841, 0.6721, 0.7706], ["O", 0.1586, 0.3313, 0.9631], ["P", 0.1374, 0.3723, 0.9311], ["O", 0.0031, 0.651, 0.9219], ["O", 0.6857, 0.3222, 0.62], ["P", 0.5966, 0.1945, 0.6416], ["P", 0.868, 0.8268, 0.7988], ["Mg", 0.5877, 0.5501, 0.7071], ["O", 0.5205, 0.9527, 0.8265], ["O", 0.7985, 0.6635, 0.6207], ["O", 0.8672, 0.6797, 0.9638], ["O", 0.86, 0.5817, 0.7532], ["Mg", 0.3694, 0.9734, 0.706], ["Mg", 0.3514, 0.0035, 0.9365], ["O", 0.1108, 0.1083, 0.7223], ["Mg", 0.2999, 0.1582, 0.8371], ["O", 0.1406, 0.2221, 0.6716], ["O", 0.5088, 0.1796, 0.7098], ["P", 0.6617, 0.6634, 0.6347], ["O", 0.7422, 0.6792, 0.7863], ["Mg", 0.1687, 0.0687, 0.6481], ["O", 0.3409, 0.1654, 0.9629], ["P", 0.1119, 0.7214, 0.893], ["O", 0.8159, 0.1365, 0.9665], ["Mg", 0.4474, 0.6318, 0.9361], ["O", 0.2347, 0.8591, 0.9041], ["O", 0.8987, 0.097, 0.6954], ["P", 0.9297, 0.6554, 0.8424], ["P", 0.4147, 0.0025, 0.8199], ["O", 0.436, 0.3902, 0.8303], ["P", 0.8976, 0.6053, 0.7192], ["O", 0.179, 0.2716, 0.912], ["P", 0.8229, 0.005, 0.9543], ["O", 0.3656, 0.6893, 0.9663], ["O", 0.283, 0.9555, 0.8384], ["P", 0.156, 0.3589, 0.654], ["O", 0.1595, 0.6909, 0.664], ["O", 0.3026, 0.6825, 0.6203], ["O", 0.4721, 0.1628, 0.8131], ["O", 0.7629, 0.5288, 0.7017], ["Mg", 0.8659, 0.4067, 0.9376], ["O", 0.003, 0.5043, 0.9668], ["O", 0.9798, 0.9044, 0.7762], ["O", 0.0053, 0.9943, 0.622], ["P", 0.434, 0.7449, 0.7196], ["Mg", 0.1326, 0.53, 0.689], ["O", 0.2781, 0.5107, 0.8217], ["Mg", 0.0742, 0.9279, 0.7403], ["O", 0.592, 0.2238, 0.8637], ["O", 0.6952, 0.8617, 0.9663], ["O", 0.8251, 0.1446, 0.6199], ["O", 0.0089, 0.7448, 0.8712], ["O", 0.0897, 0.3349, 0.718], ["P", 0.3208, 0.3372, 0.8923], ["O", 0.7169, 0.9394, 0.8719], ["O", 0.5247, 0.6508, 0.8438], ["P", 0.2983, 0.8236, 0.7633], ["O", 0.7437, 0.3622, 0.9053], ["P", 0.0516, 0.1873, 0.7059], ["O", 0.3146, 0.16, 0.6198], ["O", 0.795, 0.9029, 0.8111], ["O", 0.9451, 0.7886, 0.8237], ["O", 0.594, 0.5004, 0.7488], ["P", 0.0133, 0.1622, 0.8475], ["Mg", 0.1161, 0.5021, 0.8442], ["O", 0.6811, 0.3527, 0.964], ["O", 0.1426, 0.8298, 0.9634], ["O", 0.1684, 0.3251, 0.622], ["Mg", 0.1144, 0.5061, 0.7457], ["O", 0.4378, 0.825, 0.7504], ["Mg", 0.8426, 0.1503, 0.6603], ["O", 0.6636, 0.8008, 0.6208], ["O", 0.9824, 0.3193, 0.9248], ["O", 0.1345, 0.606, 0.8808], ["O", 0.9658, 0.019, 0.9659], ["O", 0.3082, 0.2088, 0.8773], ["P", 0.6676, 0.9535, 0.9006], ["O", 0.9814, 0.7672, 0.7144], ["O", 0.7742, 0.5501, 0.8479], ["O", 0.0303, 0.5473, 0.6195], ["P", 0.618, 0.2217, 0.895], ["O", 0.4463, 0.8518, 0.697], ["O", 0.0133, 0.3548, 0.66], ["P", 0.0008, 0.7677, 0.9432], ["O", 0.248, 0.5221, 0.9236], ["O", 0.9912, 0.2908, 0.8436], ["Mg", 0.618, 0.3612, 0.8307], ["O", 0.2783, 0.4982, 0.664], ["O", 0.6549, 0.6599, 0.6657], ["Mg", 0.6269, 0.8554, 0.8355], ["O", 0.2914, 0.0775, 0.681], ["O", 0.2501, 0.8962, 0.7405], ["O", 0.6568, 0.0936, 0.9027], ["O", 0.5058, 0.5085, 0.9636], ["O", 0.5491, 0.7058, 0.7196], ["O", 0.4245, 0.3571, 0.6939], ["P", 0.3947, 0.5037, 0.8389], ["O", 0.6718, 0.1595, 0.6638], ["O", 0.527, 0.5286, 0.6202], ["O", 0.4858, 0.998, 0.9642]]}, "structure_after_r2scan": {"lattice_angstrom": [[9.228, 5.328, 0.0], [-9.228, 5.328, 0.0], [0.0, 0.0, 46.771]], "sites_fractional": [["Si", 0.003, 0.5042, 0.5845], ["Si", 0.1671, 0.8348, 0.5837], ["Si", 0.0009, 0.9999, 0.5884], ["Si", 0.1657, 0.3295, 0.5863], ["Si", 0.3308, 0.6697, 0.5853], ["Si", 0.3291, 0.1663, 0.5867], ["Si", 0.5031, 0.5013, 0.585], ["Si", 0.6693, 0.832, 0.586], ["Si", 0.503, 0.0112, 0.5865], ["Si", 0.6695, 0.331, 0.585], ["Si", 0.8301, 0.667, 0.585], ["Si", 0.8329, 0.1616, 0.5864], ["C", 0.1676, 0.6686, 0.5706], ["C", 0.3337, 0.0011, 0.5724], ["C", 0.1645, 0.1665, 0.5722], ["C", 0.3334, 0.5012, 0.5742], ["C", 0.5017, 0.8378, 0.5752], ["C", 0.5015, 0.3332, 0.5733], ["C", 0.6658, 0.6669, 0.5709], ["C", 0.8341, 0.9966, 0.5727], ["C", 0.6689, 0.1672, 0.5715], ["C", 0.8339, 0.501, 0.5731], ["C", 0.9992, 0.8324, 0.573], ["C", 0.001, 0.3348, 0.5737], ["Si", 0.1668, 0.6669, 0.5311], ["Si", 0.3336, 0.0004, 0.5321], ["Si", 0.1656, 0.1663, 0.5324], ["Si", 0.333, 0.4998, 0.5325], ["Si", 0.5007, 0.8349, 0.5328], ["Si", 0.5, 0.333, 0.5324], ["Si", 0.667, 0.6671, 0.5314], ["Si", 0.8338, 0.999, 0.5326], ["Si", 0.6667, 0.1661, 0.5318], ["Si", 0.8333, 0.5, 0.532], ["Si", 0.9994, 0.8335, 0.5323], ["Si", 0.0001, 0.333, 0.5326], ["C", 0.1667, 0.5, 0.5187], ["C", 0.3333, 0.8333, 0.5187], ["C", 0.1667, 1.0, 0.5187], ["C", 0.3333, 0.3333, 0.5187], ["C", 0.5, 0.6667, 0.5187], ["C", 0.5, 0.1667, 0.5187], ["C", 0.6667, 0.5, 0.5187], ["C", 0.8333, 0.8333, 0.5187], ["C", 0.6667, 1.0, 0.5187], ["C", 0.8333, 0.3333, 0.5187], ["C", 0.0, 0.6667, 0.5187], ["C", 0.0, 0.1667, 0.5187], ["Si", 0.1667, 0.5, 0.4783], ["Si", 0.3333, 0.8333, 0.4783], ["Si", 0.1667, 1.0, 0.4783], ["Si", 0.3333, 0.3333, 0.4783], ["Si", 0.5, 0.6667, 0.4783], ["Si", 0.5, 0.1667, 0.4783], ["Si", 0.6667, 0.5, 0.4783], ["Si", 0.8333, 0.8333, 0.4783], ["Si", 0.6667, 1.0, 0.4783], ["Si", 0.8333, 0.3333, 0.4783], ["Si", 0.0, 0.6667, 0.4783], ["Si", 0.0, 0.1667, 0.4783], ["C", 0.1667, 0.6667, 0.4648], ["C", 0.3333, 0.0, 0.4648], ["C", 0.1667, 0.1667, 0.4648], ["C", 0.3333, 0.5, 0.4648], ["C", 0.5, 0.8333, 0.4648], ["C", 0.5, 0.3333, 0.4648], ["C", 0.6667, 0.6667, 0.4648], ["C", 0.8333, 0.0, 0.4648], ["C", 0.6667, 0.1667, 0.4648], ["C", 0.8333, 0.5, 0.4648], ["C", 0.0, 0.8333, 0.4648], ["C", 0.0, 0.3333, 0.4648], ["Si", 0.1667, 0.6667, 0.4244], ["Si", 0.3333, 0.0, 0.4244], ["Si", 0.1667, 0.1667, 0.4244], ["Si", 0.3333, 0.5, 0.4244], ["Si", 0.5, 0.8333, 0.4244], ["Si", 0.5, 0.3333, 0.4244], ["Si", 0.6667, 0.6667, 0.4244], ["Si", 0.8333, 0.0, 0.4244], ["Si", 0.6667, 0.1667, 0.4244], ["Si", 0.8333, 0.5, 0.4244], ["Si", 0.0, 0.8333, 0.4244], ["Si", 0.0, 0.3333, 0.4244], ["C", 1.0, 0.5, 0.4111], ["C", 0.1667, 0.8333, 0.4111], ["C", 0.0, 0.0, 0.4111], ["C", 0.1667, 0.3333, 0.4111], ["C", 0.3333, 0.6667, 0.4111], ["C", 0.3333, 0.1667, 0.4111], ["C", 0.5, 0.5, 0.4111], ["C", 0.6667, 0.8333, 0.4111], ["C", 0.5, 1.0, 0.4111], ["C", 0.6667, 0.3333, 0.4111], ["C", 0.8333, 0.6667, 0.4111], ["C", 0.8333, 0.1667, 0.4111], ["Si", 1.0, 0.5, 0.3706], ["Si", 0.1667, 0.8333, 0.3706], ["Si", 0.0, 0.0, 0.3706], ["Si", 0.1667, 0.3333, 0.3706], ["Si", 0.3333, 0.6667, 0.3706], ["Si", 0.3333, 0.1667, 0.3706], ["Si", 0.5, 0.5, 0.3706], ["Si", 0.6667, 0.8333, 0.3706], ["Si", 0.5, 1.0, 0.3706], ["Si", 0.6667, 0.3333, 0.3706], ["Si", 0.8333, 0.6667, 0.3706], ["Si", 0.8333, 0.1667, 0.3706], ["C", 0.1667, 0.6667, 0.3571], ["C", 0.3333, 0.0, 0.3571], ["C", 0.1667, 0.1667, 0.3571], ["C", 0.3333, 0.5, 0.3571], ["C", 0.5, 0.8333, 0.3571], ["C", 0.5, 0.3333, 0.3571], ["C", 0.6667, 0.6667, 0.3571], ["C", 0.8333, 0.0, 0.3571], ["C", 0.6667, 0.1667, 0.3571], ["C", 0.8333, 0.5, 0.3571], ["C", 0.0, 0.8333, 0.3571], ["C", 0.0, 0.3333, 0.3571], ["H", 0.1667, 0.6667, 0.3342], ["H", 0.3333, 0.0, 0.3342], ["H", 0.1667, 0.1667, 0.3342], ["H", 0.3333, 0.5, 0.3342], ["H", 0.5, 0.8333, 0.3342], ["H", 0.5, 0.3333, 0.3342], ["H", 0.6667, 0.6667, 0.3342], ["H", 0.8333, 0.0, 0.3342], ["H", 0.6667, 0.1667, 0.3342], ["H", 0.8333, 0.5, 0.3342], ["H", 0.0, 0.8333, 0.3342], ["H", 0.0, 0.3333, 0.3342], ["Si", 0.0, 0.499, 0.0002], ["Si", 0.1629, 0.8301, 0.0002], ["Si", 0.9962, 0.0033, 0.0015], ["Si", 0.1651, 0.3353, 1.0], ["Si", 0.3347, 0.6692, 0.9997], ["Si", 0.3334, 0.1629, 0.9979], ["Si", 0.4987, 0.4986, 0.9981], ["Si", 0.6657, 0.834, 0.0026], ["Si", 0.4947, 0.9957, 0.9986], ["Si", 0.6698, 0.3356, 0.9986], ["Si", 0.8369, 0.6646, 0.9998], ["Si", 0.8294, 0.1653, 0.0027], ["C", 0.1662, 0.6672, 0.0134], ["C", 0.3286, 0.9962, 0.013], ["C", 0.1665, 0.1671, 0.0121], ["C", 0.3329, 0.4987, 0.013], ["C", 0.5013, 0.834, 0.0144], ["C", 0.4992, 0.3317, 0.0121], ["C", 0.668, 0.6658, 0.0119], ["C", 0.8315, 0.0001, 0.0154], ["C", 0.6632, 0.1655, 0.0129], ["C", 0.8331, 0.5002, 0.0139], ["C", 0.9984, 0.8353, 0.0126], ["C", 0.9981, 0.3305, 0.0139], ["Si", 0.167, 0.6672, 0.0536], ["Si", 0.3326, 0.9992, 0.0534], ["Si", 0.1674, 0.167, 0.0533], ["Si", 0.3333, 0.4998, 0.0534], ["Si", 0.5001, 0.8338, 0.0541], ["Si", 0.4999, 0.3331, 0.0528], ["Si", 0.6668, 0.6657, 0.0534], ["Si", 0.833, 0.0002, 0.055], ["Si", 0.6655, 0.1665, 0.0535], ["Si", 0.8329, 0.5, 0.0537], ["Si", 1.0, 0.8337, 0.0538], ["Si", 0.9999, 0.3331, 0.054], ["C", 0.1667, 0.5, 0.0672], ["C", 0.3333, 0.8333, 0.0672], ["C", 0.1667, 1.0, 0.0672], ["C", 0.3333, 0.3333, 0.0672], ["C", 0.5, 0.6667, 0.0672], ["C", 0.5, 0.1667, 0.0672], ["C", 0.6667, 0.5, 0.0672], ["C", 0.8333, 0.8333, 0.0672], ["C", 0.6667, 1.0, 0.0672], ["C", 0.8333, 0.3333, 0.0672], ["C", 0.0, 0.6667, 0.0672], ["C", 0.0, 0.1667, 0.0672], ["Si", 0.1667, 0.5, 0.1077], ["Si", 0.3333, 0.8333, 0.1077], ["Si", 0.1667, 1.0, 0.1077], ["Si", 0.3333, 0.3333, 0.1077], ["Si", 0.5, 0.6667, 0.1077], ["Si", 0.5, 0.1667, 0.1077], ["Si", 0.6667, 0.5, 0.1077], ["Si", 0.8333, 0.8333, 0.1077], ["Si", 0.6667, 1.0, 0.1077], ["Si", 0.8333, 0.3333, 0.1077], ["Si", 0.0, 0.6667, 0.1077], ["Si", 0.0, 0.1667, 0.1077], ["C", 0.1667, 0.6667, 0.1212], ["C", 0.3333, 0.0, 0.1212], ["C", 0.1667, 0.1667, 0.1212], ["C", 0.3333, 0.5, 0.1212], ["C", 0.5, 0.8333, 0.1212], ["C", 0.5, 0.3333, 0.1212], ["C", 0.6667, 0.6667, 0.1212], ["C", 0.8333, 0.0, 0.1212], ["C", 0.6667, 0.1667, 0.1212], ["C", 0.8333, 0.5, 0.1212], ["C", 0.0, 0.8333, 0.1212], ["C", 0.0, 0.3333, 0.1212], ["Si", 0.1667, 0.6667, 0.1615], ["Si", 0.3333, 0.0, 0.1615], ["Si", 0.1667, 0.1667, 0.1615], ["Si", 0.3333, 0.5, 0.1615], ["Si", 0.5, 0.8333, 0.1615], ["Si", 0.5, 0.3333, 0.1615], ["Si", 0.6667, 0.6667, 0.1615], ["Si", 0.8333, 0.0, 0.1615], ["Si", 0.6667, 0.1667, 0.1615], ["Si", 0.8333, 0.5, 0.1615], ["Si", 0.0, 0.8333, 0.1615], ["Si", 0.0, 0.3333, 0.1615], ["C", 1.0, 0.5, 0.1748], ["C", 0.1667, 0.8333, 0.1748], ["C", 0.0, 0.0, 0.1748], ["C", 0.1667, 0.3333, 0.1748], ["C", 0.3333, 0.6667, 0.1748], ["C", 0.3333, 0.1667, 0.1748], ["C", 0.5, 0.5, 0.1748], ["C", 0.6667, 0.8333, 0.1748], ["C", 0.5, 1.0, 0.1748], ["C", 0.6667, 0.3333, 0.1748], ["C", 0.8333, 0.6667, 0.1748], ["C", 0.8333, 0.1667, 0.1748], ["Si", 1.0, 0.5, 0.2153], ["Si", 0.1667, 0.8333, 0.2153], ["Si", 0.0, 0.0, 0.2153], ["Si", 0.1667, 0.3333, 0.2153], ["Si", 0.3333, 0.6667, 0.2153], ["Si", 0.3333, 0.1667, 0.2153], ["Si", 0.5, 0.5, 0.2153], ["Si", 0.6667, 0.8333, 0.2153], ["Si", 0.5, 1.0, 0.2153], ["Si", 0.6667, 0.3333, 0.2153], ["Si", 0.8333, 0.6667, 0.2153], ["Si", 0.8333, 0.1667, 0.2153], ["C", 0.1667, 0.6667, 0.2288], ["C", 0.3333, 0.0, 0.2288], ["C", 0.1667, 0.1667, 0.2288], ["C", 0.3333, 0.5, 0.2288], ["C", 0.5, 0.8333, 0.2288], ["C", 0.5, 0.3333, 0.2288], ["C", 0.6667, 0.6667, 0.2288], ["C", 0.8333, 0.0, 0.2288], ["C", 0.6667, 0.1667, 0.2288], ["C", 0.8333, 0.5, 0.2288], ["C", 0.0, 0.8333, 0.2288], ["C", 0.0, 0.3333, 0.2288], ["H", 0.1667, 0.6667, 0.2517], ["H", 0.3333, 0.0, 0.2517], ["H", 0.1667, 0.1667, 0.2517], ["H", 0.3333, 0.5, 0.2517], ["H", 0.5, 0.8333, 0.2517], ["H", 0.5, 0.3333, 0.2517], ["H", 0.6667, 0.6667, 0.2517], ["H", 0.8333, 0.0, 0.2517], ["H", 0.6667, 0.1667, 0.2517], ["H", 0.8333, 0.5, 0.2517], ["H", 0.0, 0.8333, 0.2517], ["H", 0.0, 0.3333, 0.2517], ["O", 0.1683, 0.8172, 0.62], ["P", 0.1642, 0.6789, 0.6327], ["O", 0.5036, 0.1484, 0.9182], ["O", 0.5489, 0.7994, 0.914], ["O", 0.5169, 0.25, 0.6579], ["O", 0.3661, 0.8958, 0.7883], ["O", 0.988, 0.8618, 0.9246], ["O", 0.2881, 0.6002, 0.7175], ["O", 0.9981, 0.5092, 0.7176], ["O", 0.8099, 0.9981, 0.9216], ["O", 0.1282, 0.0004, 0.8345], ["O", 0.9912, 0.4911, 0.8373], ["O", 0.2686, 0.3591, 0.8716], ["Mg", 0.5061, 0.3217, 0.9443], ["O", 0.4383, 0.3697, 0.9093], ["P", 0.7091, 0.511, 0.769], ["O", 0.6729, 0.4028, 0.7917], ["O", 0.5093, 0.0504, 0.6221], ["P", 0.4368, 0.21, 0.6888], ["O", 0.1966, 0.6483, 0.7691], ["O", 0.153, 0.331, 0.9649], ["P", 0.1442, 0.3635, 0.9327], ["O", 0.0047, 0.6372, 0.9218], ["O", 0.6859, 0.3185, 0.6203], ["P", 0.6017, 0.1887, 0.6414], ["P", 0.9187, 0.7789, 0.7988], ["Mg", 0.5957, 0.5355, 0.704], ["O", 0.5517, 0.8772, 0.8175], ["O", 0.8005, 0.6594, 0.6204], ["O", 0.8664, 0.6708, 0.9636], ["O", 0.8563, 0.5441, 0.7544], ["Mg", 0.3845, 0.9611, 0.7044], ["Mg", 0.3401, 0.983, 0.9381], ["O", 0.1102, 0.0833, 0.7211], ["Mg", 0.3302, 0.0821, 0.8528], ["O", 0.1474, 0.2082, 0.6714], ["O", 0.5136, 0.1664, 0.7101], ["P", 0.6642, 0.6584, 0.6342], ["O", 0.7664, 0.6686, 0.7876], ["Mg", 0.1724, 0.054, 0.647], ["O", 0.3372, 0.1532, 0.9635], ["P", 0.1168, 0.698, 0.8942], ["O", 0.8174, 0.1351, 0.9659], ["Mg", 0.4523, 0.6297, 0.9395], ["O", 0.234, 0.8454, 0.9023], ["O", 0.9036, 0.0828, 0.6945], ["P", 0.9281, 0.5848, 0.8439], ["P", 0.472, 0.9618, 0.8164], ["O", 0.405, 0.2983, 0.8349], ["P", 0.8991, 0.5751, 0.7198], ["O", 0.1629, 0.2348, 0.9183], ["P", 0.8217, 0.001, 0.9545], ["O", 0.3528, 0.6809, 0.9663], ["O", 0.363, 0.9256, 0.8401], ["P", 0.1626, 0.3471, 0.654], ["O", 0.159, 0.6829, 0.6642], ["O", 0.3005, 0.6768, 0.6206], ["O", 0.5634, 0.1225, 0.8107], ["O", 0.7637, 0.4993, 0.7027], ["Mg", 0.8586, 0.3851, 0.9382], ["O", 0.9976, 0.494, 0.9667], ["O", 0.0206, 0.8761, 0.7771], ["O", 0.0062, 0.9928, 0.6223], ["P", 0.4442, 0.7277, 0.7169], ["Mg", 0.1372, 0.5206, 0.6873], ["O", 0.246, 0.4214, 0.8246], ["Mg", 0.0946, 0.9104, 0.7374], ["O", 0.5526, 0.195, 0.8658], ["O", 0.6919, 0.859, 0.9662], ["O", 0.8245, 0.1435, 0.6196], ["O", 0.0109, 0.7011, 0.8687], ["O", 0.0985, 0.3134, 0.7185], ["P", 0.2914, 0.27, 0.8974], ["O", 0.7233, 0.884, 0.873], ["O", 0.4958, 0.5626, 0.8459], ["P", 0.3134, 0.7994, 0.7618], ["O", 0.7559, 0.3188, 0.9015], ["P", 0.0577, 0.169, 0.7046], ["O", 0.3196, 0.1584, 0.6201], ["O", 0.8689, 0.8636, 0.8211], ["O", 0.9825, 0.702, 0.8167], ["O", 0.6016, 0.5064, 0.7488], ["P", 0.9878, 0.9877, 0.8433], ["Mg", 0.1203, 0.435, 0.8555], ["O", 0.6813, 0.3448, 0.964], ["O", 0.1408, 0.8254, 0.9626], ["O", 0.1702, 0.3179, 0.6219], ["Mg", 0.1306, 0.4801, 0.7438], ["O", 0.4518, 0.8023, 0.7487], ["Mg", 0.846, 0.1386, 0.6594], ["O", 0.6657, 0.7971, 0.6215], ["O", 0.9964, 0.3272, 0.9231], ["O", 0.1514, 0.5866, 0.8846], ["O", 0.9631, 0.0113, 0.9654], ["O", 0.2583, 0.1251, 0.8869], ["P", 0.6707, 0.9238, 0.8993], ["O", 0.9793, 0.7374, 0.7168], ["O", 0.7689, 0.5159, 0.8465], ["O", 0.0284, 0.5431, 0.6198], ["P", 0.6135, 0.1881, 0.8946], ["O", 0.4593, 0.8393, 0.6954], ["O", 0.0203, 0.3424, 0.6611], ["P", 0.9977, 0.7563, 0.9428], ["O", 0.2717, 0.4981, 0.9223], ["O", 0.9664, 0.1135, 0.8425], ["Mg", 0.6103, 0.3161, 0.8295], ["O", 0.285, 0.4858, 0.6643], ["O", 0.6626, 0.6499, 0.6654], ["Mg", 0.6099, 0.7679, 0.8403], ["O", 0.296, 0.0617, 0.6811], ["O", 0.268, 0.8792, 0.7401], ["O", 0.6411, 0.0484, 0.892], ["O", 0.503, 0.5, 0.9635], ["O", 0.5584, 0.6885, 0.717], ["O", 0.4255, 0.3404, 0.6955], ["P", 0.3641, 0.4142, 0.8413], ["O", 0.6781, 0.1553, 0.6638], ["O", 0.5284, 0.5245, 0.6203], ["O", 0.479, 0.9797, 0.9649]]}, "definitions": "The barrier for holes is the channel's valence edge less the insulator's, and that for electrons is the insulator's conduction edge less the channel's. By our own rule, the glass's valence edge passes over one filled level for every 20 anions, which in oxides usually puts it 0.2 to 0.7 eV under the highest, and with nitrogen can put it further. Its conduction edge passes over up to as many empty levels that are spread over fewer than ten atoms.", "run_times": ["r²SCAN and HSE06 on the channel's crystal (8 atoms): 8 s on 16 vCPUs (Intel Xeon).", "melt, quench and vibrations of the glass with PET-MAD, 6 runs (116 atoms): 1,755 to 2,218 s each on 4 vCPUs (AMD EPYC).", "r²SCAN relaxation of the glass in the DFT code, 6 runs (116 atoms): 198 to 965 s each on 16 vCPUs (AMD EPYC, Intel Xeon).", "levels of the glass in the DFT code, once with HSE06 and twice with dielectric-dependent PBE0, 6 runs (116 atoms): 274 to 875 s each on 16 vCPUs (AMD EPYC, Intel Xeon).", "melt and quench of the insulator on the channel with PET-MAD, 10 runs (287 atoms): 833 to 3,033 s each on 16 vCPUs (AMD EPYC, Intel Xeon).", "r²SCAN relaxation of the stack in the DFT code, 10 runs (383 atoms): 229 to 535 s each on 16 vCPUs (AMD EPYC, Intel Xeon)."]}